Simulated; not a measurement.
{"material": "Pnnm PtGe₂(010) on Fm-3m Au(100)", "family": "joints between two conductors", "design": {"substrate": "Au", "film": "PtGe2", "fit": 1}, "method": "One abrupt interface between two stoichiometric slabs in vacuum, at 0 K, with the film strained to the substrate. Indices are on the axes of each space group's standard setting. Each crystal was relaxed beforehand in r²SCAN+rVV10 in VASP. The learned potential PET-MAD ranked its faces and endings, and with D3 chose the arrangement, and but for magnetic metals and some other magnets set the film's thinning and inner displacements and each slab's far face, which DFT holds as they are. r²SCAN+rVV10 in our DFT code (PAW, 480 eV, dipole correction) relaxed up to 6 Å on each side of the interface, and the same atoms of each slab alone, for up to three pairs of endings. The values are those of the pair with the highest work of separation less the cost of its two cuts, which is the potential's less what the bare slabs gain in DFT.", "check_against_measurements": {"summary": "The works were compared with published values for 30 pairs. The 6 pairs of solid elements, whose values rest on estimated surface energies, were 0.27 J/m² off (root mean square), but the 24 of a metal on a carbide, nitride or boride, mostly measured as liquid drops and then raised by 28% (the median by which the solid metals' calculated surface energies exceed their liquids' measured surface tensions), were 1.3 J/m² too high on average, and their differences hardly beat predicting none (1.15 against 1.26 J/m²). The work functions of 41 faces, nearly all of elements, were 0.31 eV off, and 0.11 eV too low on average. Works between other compounds, and the distance, are unchecked. About a fifth of the library was added after this comparison: most of its magnets, ordered alloys and semimetals, every crystal of over 24 atoms, and those with Pr, Nd or a noble gas.", "properties": {"work of separation": {"bar": "missed, with an error in a change of 1.18 J/m², against a bar of 0.45 and 1.44 for predicting no change", "least_change_taken_as_resolved": "1.45 J/m²"}, "contact potential": {"bar": "missed, with an error in a change of 0.41 eV, against a bar of 0.30 and 0.82 for predicting no change", "least_change_taken_as_resolved": "0.45 eV"}}}, "warnings": ["Nothing tests how far the two crystals would react in time, or whether this interface could be grown. Other faces, endings or oxygen contents can give very different values."], "substrate": {"formula": "Au", "space_group": "Fm-3m", "lattice_lengths_A": [4.112, 4.112, 4.112], "face": "(100)", "cells_in_the_ending": 1, "outer_planes_before_relaxing": "Au, Au at 2.1 Å", "bare_work_function_eV": 5.14}, "film": {"formula": "PtGe2", "space_group": "Pnnm", "lattice_lengths_A": [5.759, 6.216, 2.939], "face": "(010)", "cells_in_the_ending": 1, "outer_planes_before_relaxing": "Ge, Pt at 0.8 Å, Ge at 1.6 Å", "on_the_relaxed_bare_face": "each element's outermost atom lies at a depth of 0.0 Å for Ge and 0.8 Å for Pt", "note": "The lattice lengths are the unstrained crystal's, and the bare levels the strained film's.", "bare_work_function_eV": 4.72}, "fit": "2 cells of PtGe₂(010) on 4 of Au(100), with [001] along [011], in 33.8 Å² and 48 atoms; the film is strained by +1.0% and −1.1% in the plane and +0.1% along its normal", "values": {"work_of_separation_J_per_m2": 2.27, "shortest_distance_across_A": 2.59, "contact_potential_eV": -0.42}, "standard_errors": {}, "definitions": {"work_of_separation_J_per_m2": "The energy to part the interface into two relaxed slabs, with the film still strained.", "shortest_distance_across_A": "The shortest distance between an atom of the substrate and one of the film.", "contact_potential_eV": "The film's work function less the substrate's, on the bare faces that join."}, "search": ["the learned potential PET-MAD, with D3's dispersion, relaxed 32 placings, and has a work of separation of 2.32 J/m² for this one", "PtGe₂ ends, before relaxing and in one cell of its face, in Ge, Pt at 0.8 Å, Ge at 1.6 Å"], "other_endings": [], "bonding": "shortest distance across 2.59 Å (Ge–Au, the film's atom first); contacts within 1.17 times their covalent radii and 0.7 Å of both atoms' shortest: Ge–Au 11.8 per nm² at 2.59 Å, Pt–Au 5.9 per nm² at 2.81 Å", "structure": {"cell_A": [[5.815, 0.0, 0.0], [0.0, 5.815, 0.0], [0.0, 0.0, 38.4]], "symbols": "Au Au Au Au Au Au Au Au Au Au Au Au Au Au Au Au Au Au Au Au Au Au Au Au Ge Pt Ge Ge Pt Ge Ge Pt Ge Ge Pt Ge Ge Pt Ge Ge Pt Ge Ge Pt Ge Ge Pt Ge", "substrate_atoms": 24, "positions_from_the_learned_potential_A": [[1.46, 1.45, 7.61], [0.0, 5.81, 9.65], [1.46, 1.46, 11.72], [0.01, 0.0, 13.78], [1.47, 1.49, 15.83], [0.02, 0.02, 17.85], [1.46, 4.35, 7.61], [0.0, 2.9, 9.65], [1.46, 4.36, 11.72], [0.01, 2.91, 13.78], [1.47, 4.35, 15.85], [0.01, 2.96, 18.03], [4.36, 1.45, 7.61], [2.91, 5.81, 9.65], [4.37, 1.46, 11.72], [2.92, 0.0, 13.78], [4.38, 1.48, 15.83], [2.92, 0.01, 17.85], [4.36, 4.35, 7.61], [2.91, 2.9, 9.65], [4.37, 4.36, 11.72], [2.92, 2.91, 13.78], [4.38, 4.35, 15.85], [2.92, 2.96, 18.03], [0.01, 3.18, 30.79], [4.38, 5.06, 29.9], [0.02, 1.2, 29.23], [4.38, 4.12, 27.63], [0.02, 2.17, 26.88], [4.38, 0.26, 26.07], [0.02, 3.14, 24.57], [4.38, 5.08, 23.76], [0.02, 1.21, 22.99], [4.38, 4.08, 21.46], [0.02, 2.17, 20.71], [4.38, 0.22, 19.96], [2.92, 3.18, 30.79], [1.47, 5.06, 29.9], [2.92, 1.2, 29.23], [1.47, 4.12, 27.63], [2.92, 2.17, 26.88], [1.47, 0.26, 26.07], [2.92, 3.14, 24.57], [1.47, 5.08, 23.76], [2.92, 1.21, 23.0], [1.47, 4.08, 21.46], [2.92, 2.17, 20.71], [1.47, 0.22, 19.96]], "relaxed_positions_A": [[1.46, 1.45, 7.61], [0.0, 5.81, 9.65], [1.46, 1.46, 11.72], [0.01, -0.0, 13.77], [1.47, 1.47, 15.79], [0.01, -0.02, 17.81], [1.46, 4.35, 7.61], [0.0, 2.9, 9.65], [1.46, 4.36, 11.72], [0.01, 2.91, 13.75], [1.47, 4.33, 15.81], [0.01, 2.93, 17.97], [4.36, 1.45, 7.61], [2.91, 5.81, 9.65], [4.37, 1.46, 11.72], [2.92, -0.0, 13.77], [4.37, 1.47, 15.79], [2.92, -0.02, 17.8], [4.36, 4.35, 7.61], [2.91, 2.9, 9.65], [4.37, 4.36, 11.72], [2.92, 2.91, 13.75], [4.37, 4.33, 15.81], [2.92, 2.92, 17.97], [0.01, 3.22, 30.74], [4.38, 5.1, 29.84], [0.02, 1.24, 29.18], [4.38, 4.16, 27.58], [0.02, 2.21, 26.83], [4.38, 0.3, 26.02], [0.02, 3.17, 24.5], [4.38, 5.1, 23.73], [0.02, 1.22, 22.96], [4.38, 4.1, 21.42], [0.02, 2.17, 20.68], [4.38, 0.24, 19.93], [2.92, 3.22, 30.74], [1.47, 5.1, 29.84], [2.93, 1.24, 29.18], [1.47, 4.16, 27.58], [2.92, 2.21, 26.83], [1.47, 0.3, 26.02], [2.92, 3.17, 24.5], [1.47, 5.1, 23.73], [2.92, 1.22, 22.96], [1.47, 4.1, 21.42], [2.92, 2.17, 20.68], [1.47, 0.24, 19.93]], "largest_force_eV_per_A": 0.012}, "run_times": ["structure search with the learned potential PET-MAD and D3 (48 atoms): 112 s on 16 vCPUs (AMD EPYC).", "r²SCAN+rVV10 relaxation of a slab in our DFT code, 3 runs (24 to 48 atoms): 42 to 182 s each on 16 vCPUs (AMD EPYC, Intel Xeon).", "r²SCAN+rVV10 single point of a slab in our DFT code, 3 runs (24 to 48 atoms): 42 to 120 s each on 16 vCPUs (Intel Xeon)."]}